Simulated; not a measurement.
{"formula": "Ba3Lu4O9", "space_group": "R3", "property": "point defect", "of": {"defect": "La on Ba's site", "site": ["Ba", "3a", 0, 0, 0]}, "method": {"name": "r²SCAN supercell at one k-point, searched from several starting structures in PBEsol, relaxed in VASP, given its energies by single points in our DFT code, corrected for its size, and set against HSE06's band edges, with VASP's changes of energy in a larger supercell of 176 atoms", "program": "VASP 6.6.1 for the supercells' structures, with our DFT code for their energies, our DFT code for the band edges and the permittivity, our DFT code for the search for higher spins, and pydefect 0.10.1 for the correction", "known_error": "Twenty donors' levels were 0.15 eV from measured ones on average, but the seven deeper than 0.1 eV were 0.4 off and the worst 1.4; formation energies were 0.5 eV off for Schottky and Frenkel pairs, nearly all in halides, and a like calculation of neutral oxygen vacancies was 0.8 eV off; those tests had no larger supercell. All those tests but the oxygen vacancies' had VASP's energies for the supercells, and not our DFT code's. For those energies the cells weren't relaxed again in our DFT code, which would usually change the energies only slightly."}, "notes": ["Where La has a partly filled d or f shell, its levels are less sure, since r²SCAN misplaces such a shell.", "Only the nearest neighbours are listed, so longer bonds may be left out. An element's sites are numbered in the order in which the structure lists them. HSE06 often makes so wide a gap too narrow, by a few tenths of an eV or, in the widest, by over 2 eV, so levels may lie further from one edge or both than is given, and one just inside the true gap may be missed. The edges' error also passes into the formation energies of charged states, and of those with a shallow or localised carrier.", "The remaining notes are on the crystal's structure and ground state.", "The gap in r²SCAN is typically 20 to 30% too narrow, by our tests."], "caution": "Some of these results are doubtful; see the notes after them.", "structure": {"cell": {"a": 5.999, "c": 24.866}, "sites": [["Ba", "3a", 0, 0, 0], ["Ba", "3a", 0, 0, 0.1617], ["Ba", "3a", 0, 0, 0.5829], ["Lu", "3a", 0, 0, 0.2987], ["Lu", "3a", 0, 0, 0.4233], ["Lu", "3a", 0, 0, 0.7373], ["Lu", "3a", 0, 0, 0.8623], ["O", "9b", 0.0009, 0.5412, 0.5808], ["O", "9b", 0.0137, 0.443, 0.0247], ["O", "9b", 0.1134, 0.7646, 0.4683]], "relaxed_in": "r²SCAN", "starting_structure": "a calculated one from the Materials Project"}, "values": {"host_band_gap_eV": 5.0, "stable_charges": [1, 0], "further_charges_may_be_stable": true, "transition_levels": [{"charges": "+1/0", "above_valence_band_eV": null, "below_conduction_band_eV": null}], "formation_energy_with_fermi_level_at_valence_band_top_eV": {"+1": -3.66, "0": null, "-1": 5.95}, "formation_energy_with_fermi_level_in_mid_gap_eV": -1.16, "growth_for_these_energies": {"favours_the_defect": "most", "chemical_potentials_from_elements_at_0_K_eV": {"La": -0.71, "Ba": 0.0}, "in_equilibrium_with": ["elemental Ba", "solid BaLu₂O₄ from the Materials Project", "solid BaLa₂Lu₂O₇ (structure by analogy)"]}, "unpaired_electrons": {"+1": 0, "0": 1}}, "ground_state": {"method": "r²SCAN", "program": "our DFT code", "energy_above_hull_meV_per_atom": 0, "magnetic_order": "none"}, "notes_on_the_results": {"notes": ["Charges from +1 to −1 were calculated, in a supercell of 64 atoms whose images lie 10.8 Å apart. There, at one mean-value k-point, away from Γ, VASP relaxed 46 defect structures with PBEsol, and then, with r²SCAN, the best at each charge that the defect held. A relaxation stops, often at its first step in the second functional, once it is predicted to gain under 4 meV more in the first or 8 meV in the second, and that gain is counted. One that runs out of steps may have up to 50 meV left. The size correction (after Kumagai and Oba) uses a static permittivity of 19 to 45 by axis. Each of three sites of Ba had its own search through the charges. The numbers here are for the site Ba1, on which the defect costs least in r²SCAN, to within 0.05 eV, at a charge of 0.", "Aligned by the mean electrostatic potential, HSE06's valence-band top lies 0.93 eV below r²SCAN's, and its conduction-band bottom 0.14 eV above r²SCAN's, whose gap is 3.92 eV with the supercell's settings. Unless it is said below, a deep level stays put while those edges move, so its depth changes by that edge's shift.", "The formation energies and levels are from single points in our DFT code with r²SCAN, at the same k-point, on the structures that VASP relaxed: the perfect cell's and the defect's at charges of +1, 0 and −1, and also as the trapped electron distorts it. The elements' energies are our DFT code's too, as the chemical potentials are. The structures, the spins, the orbitals that decide which states count, the changes in the larger supercell and the relaxation that follows a capture are VASP's. So are r²SCAN's own gap and band edges above. Any other structure's energy is VASP's, plus the two codes' difference at the nearest of those charges.", "With r²SCAN, VASP also relaxed the states that are stable or nearly so in a larger supercell, of 176 atoms whose images lie 15.0 Å apart, and corrected them likewise. That changed their energies by −0.04 eV at +1, −0.02 eV at 0 and −0.04 eV at 0 with the electron trapped. The results include those changes, while the structures, the relaxation that follows a capture and any other state's energy are the first cell's. Counting from the valence-band top, the first cell alone gave (+1/0) at 4.21 eV. Not all of that is settled.", "It isn't known whether the defect can turn negative.", "At a charge of +1, it has 6 O at 2.46 to 2.50 Å, where Ba had 6 O at 2.69 to 2.76 Å. At a charge of 0 the defect has the localised electron. 43% of its orbital is on one La, with 21% on one Ba nearby. The La's 6 bonds to O, of 2.46 to 2.50 Å, lengthen by 0.09 Å.", "Where a closed shell's last filled and first empty orbitals lay close in energy and were at least partly localised, our DFT code relaxed it in r²SCAN both without spin and as a triplet, in the first supercell. For the charge of −1, where they lay 0.38 eV apart, the triplet was then relaxed in VASP too, and there it lies 0.07 eV lower than the closed shell, and so takes its place. So the spin at −1 is unsure in r²SCAN. The spins' order may differ in the larger supercell, where they weren't compared. No state with opposed spins and no net moment was sought.", "The following capture's numbers are only for information, and aren't settled, since the energy of one of its two charges isn't. At a charge of 0 the defect can capture a hole from the valence-band top, which frees 4.21 eV. The atoms then move, by 2.6 amu^½ Å in mass-weighted distance, and give 0.86 eV to phonons, so the emission peaks at 3.35 eV. Of that relaxation, 0.37 eV is the correction for the cell's size, mostly for the ions' polarisation beyond it. The motion and its forces are only those within the cell. By the forces that set off that motion, the phonons' mean energy is 43 meV, and so the Huang–Rhys factor is 20. That makes the band 0.45 eV wide at half its height in the cold, and 0.55 eV at 300 K. The two states' parabolas cross 3.3 eV up, which is the classical barrier to capture without light. Any error in HSE06's gap passes into these energies.", "The levels on the other sites are only for information, and are from r²SCAN's energies in the first supercell, counted from HSE06's valence-band top. On Ba2 it costs 0.17 eV more in mid-gap, and has (+1/0) at 4.21 eV. On Ba3 it costs 0.92 eV more in mid-gap, and has (+1/0) at 4.07 eV; (0/−1) unsettled at 4.81 eV, though that isn't settled. On Ba3 the levels aren't settled, since at a charge of −2 and −3 the whole cell rearranged. Started from the same rearrangement, the perfect supercell gains nothing that matters in PBEsol, so the rearrangement is the defect's own, and reaches too far for this cell. So a lower state on another site may have been missed.", "At a charge of 0 the electron settles on La, whose empty 4f levels r²SCAN puts too low, so that charge's energy and levels aren't settled.", "These numbers aren't settled, and are only for information. With the Fermi level at the valence-band top, the formation energy came out at 0.55 eV at a charge of 0. A localised carrier's energy is from an orbital of the distorted cell without it, and moves with its band edge from r²SCAN to HSE06. Counted from the valence-band top, the runs put the level (+1/0) at 4.21 eV.", "O₂ is taken as no richer than at 1000 K and 1 bar, and all else is at 0 K. With the Fermi level less than 3.66 eV above the valence-band top its energy is below zero, so it would form until it had pushed the Fermi level back.", "Since r²SCAN puts La's 4f levels too low, the charge of 0 may not be stable at all."]}, "run_times": {"this_property": ["Our DFT code, r²SCAN single point, 6 runs: from 20 s (16 atoms, 49 k-points) to 4.2 min (64 atoms, 1 k-point, spin-polarised, charged cell) on 4 vCPUs (Intel Xeon), summing to 7.5 min.", "Our DFT code, HSE06 single point with band energies (16 atoms, 25 k-points, bands at 5 k-points): 68 s on 16 vCPUs (AMD EPYC).", "Our DFT code, r²SCAN single point with band energies, 2 runs (16 atoms, 81 k-points): 28 s (bands at 14 k-points) and 38 s (bands at 4 k-points) on 4 vCPUs (Intel Xeon).", "Our DFT code, r²SCAN DFPT Γ-point phonons, permittivity and Born charges with their ground state (16 atoms, 49 k-points, further k-points of its own for the field's response): 44 s on 16 vCPUs (AMD EPYC).", "pydefect, finite-size charge corrections, 69 runs: 2 to 5 s each on 4 vCPUs, summing to 3.0 min.", "Our DFT code, r²SCAN relaxation of a supercell's atoms, to compare its spins, 6 runs (64 atoms, 1 k-point): from 73 s (2 steps) to 11 min (spin-polarised, 6 steps) on 4 vCPUs (Intel Xeon), summing to 33 min.", "Its runs, timed or not, include those on the perfect crystal, and any on an element, but not those behind its hull of competing phases."]}}